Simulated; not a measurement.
{"material": "amorphous SiO₂/largely crystalline HfO₂ with an oxide layer of 50% Cs and 50% Te", "family": "dipole layers between amorphous silica and largely crystalline hafnia", "design": {"dopant": "Te", "codopant": "Cs", "share": 50}, "added_cations_1e14_per_cm2": {"Cs": 3.63, "Te": 3.63}, "method": "Learned potentials made this structure. NEP89 quenched the two films, and PET-MAD relaxed them, and then, with every mass set to 25 u, melted the middle of the stack at 5000 K, held it at 3200 K for 4.5 ps, cooled it to 1400 K in 9 ps and then to 100 K, and relaxed it. r²SCAN at 500 eV (PAW, Γ point, dipole correction) then relaxed it for up to 12 steps, towards 0.12 eV/Å. Atoms tagged 0 stayed where the potentials put them, and those tagged 2 moved as one body. The undoped stacks' and crystalline oxides' values were calculated beforehand in the DFT code, with the same PAW files. A threshold shift is the vacuum step of a blank, which is the same stack with a layer of HfO₂, less this stack's.", "check_against_measurements": "This method missed its check: for six elements, differences between mean shifts were 0.32 V off, where 0.25 was allowed and predicting no change gives 0.44. That supports a large change's direction, and not its size. The other quantities are unchecked. No measured shift was compared for Cs. No measured shift was compared for Te.", "limits": "There is no silicon channel, gate metal or fixed charge, and the layer was put at the interface by hand. The potentials have no explicit long-range electrostatics. PET-MAD's energies favour large dipoles more than r²SCAN's do, so it probably exaggerates differences between layers. The slab's free faces can set its gap. The melt's height is fixed by an assumed volume for each oxide, which the added thickness mostly repeats.", "note": "This is one small glass. Its step scatters from glass to glass by 0.6 to 1.2 V, depending on the layer, so only the mean of many is a prediction. A state's shares are as the DFT code divides it among the atoms, and another division would give other shares.", "zero_of_the_shifts": "The blank only adds HfO₂ to HfO₂, which should shift nothing, yet its vacuum step lies 0.26 ± 0.05 V from that of the stack with no layer, for an unknown cause. So the zero of these shifts is unsure by about that much, and those from the blank were mostly more negative than the measured ones.", "threshold_shift_of_all_cells_V": {"mean": -1.445, "standard_error": 0.093, "cells": 127, "mean_from_the_stack_with_no_layer": -1.183}, "r2SCAN": {"vacuum_step_hafnia_less_silica_eV": -0.411, "slab_gap_eV": 3.739, "highest_filled_state_shares": {"O": 0.95, "Si": 0.0, "Hf": 0.05, "Te": 0.0, "Cs": 0.0}, "lowest_empty_state_shares": {"O": 0.43, "Si": 0.01, "Hf": 0.04, "Te": 0.49, "Cs": 0.03}, "threshold_shift_V": -1.197, "largest_force_left_eV_per_angstrom": 0.836, "dopants": {"Cs": {"effective_coordination_number": 5.99, "oxygen_bond_angstrom": 3.136, "share_of_its_oxygens_on_Si": 0.32, "share_of_its_oxygens_on_Hf": 0.59}, "Te": {"effective_coordination_number": 3.28, "oxygen_bond_angstrom": 1.919, "share_of_its_oxygens_on_Si": 0.07, "share_of_its_oxygens_on_Hf": 0.79}}, "Si_O_Si_bridges": 48, "oxygens_on_one_Si": 1, "O_O_bonds": 0}, "structure_from_the_learned_potentials": {"cell_angstrom": [10.5, 10.5, 30.0], "elements": "O O O Si O Si O Si O O O Si Si O Si O Si O O Si O O O Si Si O O O Si Si O Si O Si O Si O Si O Si O O Si O Si O O O O Si O O O O O O O O O O Si O Si O Si O O O O O Si O Hf Hf O Hf O O O O O O Hf O Hf Hf O Hf O Hf O O O O O Hf Hf Hf O O Hf O Hf O O O O Hf Hf O O O Hf O O O Hf O O Hf O O O Hf O O O O O O Hf O Hf O O O Hf O O Hf O O Hf O O Te O Te O Te O O Cs O Cs Cs Cs O O O O Te", "tags": "111010011010001111101001000000111001010101100100101101010011110010001110222112122122121111221112111212121121212122121122212221212111212212121221111111111111111111", "positions_angstrom": [[2.625, 5.828, 9.834], [3.779, 1.782, 11.813], [4.478, 0.306, 9.696], [3.048, 6.274, 8.349], [5.622, 5.507, 9.393], [3.704, 4.766, 5.883], [3.866, 1.414, 7.394], [4.356, 0.318, 11.321], [0.526, 9.287, 12.06], [5.513, 8.206, 5.269], [6.749, 5.673, 11.704], [8.765, 9.824, 6.202], [5.03, 0.634, 8.211], [2.208, 0.648, 5.445], [1.977, 8.884, 11.424], [5.849, 10.478, 11.874], [5.613, 7.041, 8.875], [8.31, 9.114, 11.661], [8.538, 1.712, 9.721], [8.962, 6.721, 6.393], [4.43, 6.834, 11.692], [8.94, 5.704, 7.672], [10.147, 10.12, 5.357], [3.056, 6.094, 11.364], [7.987, 1.631, 8.188], [7.657, 6.452, 5.422], [0.04, 3.918, 8.83], [5.44, 9.821, 7.319], [5.764, 9.775, 5.712], [8.961, 4.293, 8.469], [3.305, 9.698, 11.909], [7.013, 9.58, 12.564], [0.981, 1.322, 9.127], [3.611, 1.467, 5.794], [2.461, 5.691, 5.28], [5.997, 7.12, 11.602], [8.666, 0.412, 7.391], [9.009, 2.234, 11.214], [1.766, 6.825, 7.527], [0.866, 10.205, 8.998], [6.324, 6.992, 7.466], [7.939, 4.416, 9.739], [3.693, 3.261, 11.109], [6.371, 1.542, 8.261], [6.106, 6.777, 5.861], [9.457, 0.84, 11.956], [8.414, 3.063, 7.539], [5.112, 5.533, 5.458], [1.922, 9.278, 9.845], [1.471, 6.856, 5.918], [6.26, 7.848, 10.144], [9.954, 9.795, 9.72], [4.819, 0.511, 5.117], [3.168, 4.579, 12.005], [8.879, 8.308, 6.798], [5.284, 3.504, 10.743], [3.632, 4.993, 7.504], [3.628, 3.132, 5.471], [2.014, 7.276, 11.832], [0.036, 2.915, 11.093], [9.691, 9.886, 11.321], [6.403, 8.075, 12.84], [1.202, 9.896, 5.864], [1.726, 8.403, 5.384], [6.475, 4.6, 10.462], [1.096, 9.805, 7.468], [4.09, 7.516, 8.547], [7.354, 10.024, 5.385], [7.98, 3.074, 12.049], [2.505, 3.164, 9.983], [0.922, 2.836, 9.729], [10.402, 6.494, 5.651], [4.063, 9.369, 24.449], [9.32, 9.364, 24.461], [5.21, 0.616, 24.883], [3.1, 9.324, 20.727], [1.668, 4.174, 21.166], [0.283, 2.364, 23.065], [1.718, 9.185, 19.15], [5.535, 5.868, 23.064], [5.206, 4.118, 24.878], [9.27, 2.849, 18.76], [4.059, 5.865, 24.448], [8.066, 2.364, 22.878], [5.609, 0.586, 19.636], [1.401, 0.616, 23.347], [4.446, 5.858, 19.08], [0.37, 7.531, 19.734], [9.513, 4.131, 20.97], [8.304, 5.867, 20.748], [0.286, 9.366, 23.066], [8.061, 5.867, 22.878], [4.45, 2.35, 19.19], [4.46, 9.83, 15.71], [4.09, 0.631, 21.047], [1.395, 7.614, 23.343], [5.668, 4.199, 19.394], [3.053, 2.446, 20.692], [6.94, 4.12, 21.146], [2.769, 0.62, 24.822], [8.362, 2.484, 20.737], [10.463, 7.61, 24.876], [3.093, 5.839, 20.717], [5.205, 7.616, 24.88], [9.686, 5.961, 19.191], [6.954, 9.353, 19.332], [8.024, 0.616, 24.84], [5.678, 7.619, 19.457], [4.06, 2.365, 24.451], [10.311, 5.836, 15.047], [2.808, 5.862, 22.86], [8.855, 3.596, 16.013], [1.397, 4.114, 23.344], [2.814, 9.377, 22.861], [1.573, 2.438, 19.312], [5.541, 9.369, 23.07], [7.656, 2.408, 17.397], [6.945, 2.239, 19.354], [2.766, 4.117, 24.817], [9.317, 2.361, 24.461], [0.28, 5.863, 23.061], [4.446, 9.415, 19.205], [8.02, 7.616, 24.834], [6.651, 4.116, 23.36], [10.462, 4.113, 24.879], [6.138, 0.688, 17.55], [2.813, 2.364, 22.86], [6.942, 0.578, 21.261], [2.766, 7.618, 24.812], [6.946, 5.932, 19.276], [8.27, 9.346, 20.781], [6.923, 7.632, 21.216], [9.315, 5.862, 24.46], [1.54, 0.427, 21.045], [8.019, 4.115, 24.834], [8.069, 9.374, 22.878], [0.399, 4.178, 19.368], [10.467, 0.613, 24.881], [1.682, 7.631, 21.262], [6.655, 0.617, 23.364], [4.203, 7.589, 20.939], [5.54, 2.366, 23.07], [6.65, 7.617, 23.361], [1.693, 5.964, 19.266], [4.199, 4.131, 20.942], [8.23, 1.56, 14.527], [9.465, 0.725, 20.689], [0.451, 0.364, 19.389], [9.44, 7.6, 21.146], [0.143, 4.119, 15.614], [6.668, 2.245, 15.247], [6.278, 3.835, 17.484], [3.814, 2.243, 16.244], [9.74, 9.23, 19.242], [7.082, 5.873, 15.57], [2.748, 7.496, 16.668], [9.749, 5.823, 12.108], [5.724, 7.929, 17.368], [0.891, 4.341, 17.303], [8.676, 0.878, 16.241], [7.494, 10.293, 13.919], [6.125, 9.57, 16.43]]}, "structure_after_r2SCAN": {"cell_angstrom": [10.5, 10.5, 30.0], "elements": "O O O Si O Si O Si O O O Si Si O Si O Si O O Si O O O Si Si O O O Si Si O Si O Si O Si O Si O Si O O Si O Si O O O O Si O O O O O O O O O O Si O Si O Si O O O O O Si O Hf Hf O Hf O O O O O O Hf O Hf Hf O Hf O Hf O O O O O Hf Hf Hf O O Hf O Hf O O O O Hf Hf O O O Hf O O O Hf O O Hf O O O Hf O O O O O O Hf O Hf O O O Hf O O Hf O O Hf O O Te O Te O Te O O Cs O Cs Cs Cs O O O O Te", "tags": "111010011010001111101001000000111001010101100100101101010011110010001110222112122122121111221112111212121121212122121122212221212111212212121221111111111111111111", "positions_angstrom": [[2.59, 5.82, 9.824], [3.71, 1.769, 11.85], [4.479, 0.331, 9.706], [3.048, 6.274, 8.349], [5.731, 5.422, 9.476], [3.704, 4.766, 5.883], [3.866, 1.414, 7.394], [4.328, 0.334, 11.335], [0.494, 9.478, 12.1], [5.513, 8.206, 5.269], [6.72, 5.625, 11.795], [8.765, 9.824, 6.202], [5.03, 0.634, 8.211], [2.208, 0.648, 5.445], [1.907, 8.938, 11.436], [5.812, 10.479, 11.923], [5.624, 6.924, 8.903], [8.282, 9.14, 11.814], [8.5, 1.67, 9.7], [8.962, 6.721, 6.393], [4.359, 6.805, 11.673], [8.94, 5.704, 7.672], [10.147, 10.12, 5.357], [2.97, 6.106, 11.363], [7.987, 1.631, 8.188], [7.657, 6.452, 5.422], [0.04, 3.918, 8.83], [5.44, 9.821, 7.319], [5.764, 9.775, 5.712], [8.961, 4.293, 8.469], [3.271, 9.702, 11.892], [6.9, 9.499, 12.65], [0.887, 1.33, 9.168], [3.611, 1.467, 5.794], [2.461, 5.691, 5.28], [5.94, 7.031, 11.588], [8.666, 0.412, 7.391], [8.785, 2.304, 11.157], [1.766, 6.825, 7.527], [0.784, 10.213, 9.01], [6.324, 6.992, 7.466], [8.011, 4.487, 9.731], [3.602, 3.276, 11.182], [6.371, 1.542, 8.261], [6.106, 6.777, 5.861], [9.156, 0.953, 12.022], [8.414, 3.063, 7.539], [5.112, 5.533, 5.458], [1.834, 9.288, 9.85], [1.471, 6.856, 5.918], [6.239, 7.795, 10.156], [9.874, 9.852, 9.795], [4.819, 0.511, 5.117], [3.032, 4.606, 12.054], [8.879, 8.308, 6.798], [5.15, 3.523, 10.787], [3.632, 4.993, 7.504], [3.628, 3.132, 5.471], [1.925, 7.321, 11.806], [-0.186, 2.963, 11.111], [9.593, 10.001, 11.4], [6.292, 8.008, 12.826], [1.202, 9.896, 5.864], [1.726, 8.403, 5.384], [6.594, 4.4, 10.656], [1.096, 9.805, 7.468], [4.09, 7.516, 8.547], [7.354, 10.024, 5.385], [7.552, 3.186, 11.679], [2.373, 3.145, 10.099], [0.81, 2.839, 9.794], [10.402, 6.494, 5.651], [3.274, 9.178, 24.813], [8.531, 9.173, 24.825], [4.421, 0.425, 25.247], [2.312, 9.139, 21.096], [0.895, 3.984, 21.531], [-0.505, 2.173, 23.429], [0.923, 8.985, 19.524], [4.746, 5.677, 23.428], [4.417, 3.928, 25.242], [8.494, 2.662, 19.107], [3.27, 5.674, 24.812], [7.277, 2.173, 23.242], [4.827, 0.394, 19.998], [0.612, 0.425, 23.711], [3.668, 5.669, 19.434], [-0.409, 7.346, 20.119], [8.731, 3.944, 21.328], [7.518, 5.684, 21.12], [-0.502, 9.174, 23.43], [7.272, 5.676, 23.242], [3.68, 2.17, 19.535], [3.504, 9.666, 16.201], [3.306, 0.452, 21.401], [0.607, 7.424, 23.707], [4.894, 4.009, 19.747], [2.273, 2.261, 21.047], [6.157, 3.923, 21.481], [1.981, 0.43, 25.186], [7.574, 2.291, 21.107], [9.674, 7.419, 25.24], [2.317, 5.647, 21.09], [4.417, 7.425, 25.244], [8.883, 5.795, 19.537], [6.175, 9.165, 19.705], [7.235, 0.425, 25.204], [4.883, 7.448, 19.833], [3.272, 2.174, 24.815], [9.995, 5.152, 15.107], [2.02, 5.671, 23.224], [8.117, 3.383, 16.32], [0.608, 3.923, 23.708], [2.026, 9.186, 23.225], [0.796, 2.27, 19.657], [4.752, 9.178, 23.434], [6.903, 2.198, 17.76], [6.182, 2.015, 19.695], [1.977, 3.926, 25.181], [8.529, 2.17, 24.825], [-0.508, 5.672, 23.425], [3.661, 9.223, 19.581], [7.232, 7.425, 25.198], [5.862, 3.925, 23.724], [9.674, 3.922, 25.243], [5.38, 0.46, 17.89], [2.024, 2.172, 23.224], [6.165, 0.395, 21.618], [1.978, 7.427, 25.176], [6.168, 5.759, 19.632], [7.483, 9.159, 21.153], [6.14, 7.442, 21.571], [8.526, 5.671, 24.824], [0.756, 0.244, 21.379], [7.231, 3.924, 25.198], [7.281, 9.182, 23.242], [-0.373, 3.99, 19.753], [9.678, 0.422, 25.245], [0.911, 7.444, 21.627], [5.866, 0.426, 23.728], [3.424, 7.401, 21.306], [4.751, 2.175, 23.434], [5.862, 7.426, 23.725], [0.906, 5.772, 19.647], [3.431, 3.942, 21.295], [7.633, 1.343, 14.909], [8.695, 0.536, 21.028], [-0.336, 0.159, 19.731], [8.665, 7.408, 21.525], [-0.5, 3.568, 16.035], [5.976, 1.797, 15.562], [5.592, 3.649, 17.824], [3.119, 2.133, 16.571], [8.948, 9.029, 19.603], [7.329, 6.153, 16.912], [2.052, 7.033, 17.026], [9.639, 5.946, 12.365], [4.976, 7.796, 17.708], [0.046, 4.261, 17.679], [8.117, 0.685, 16.583], [7.231, 10.072, 14.119], [5.229, 9.406, 16.711]]}, "run_times": ["melt and quench of 2 cells with the learned potential PET-MAD, 64 runs (162 atoms): 2,031 to 5,428 s each on 4 vCPUs (AMD EPYC, Intel Xeon).", "r²SCAN relaxation, 127 runs (162 atoms): 138 to 1,164 s each on 16 vCPUs (AMD EPYC, Intel Xeon).", "HSE06 single point, 4 runs (162 atoms): 661 to 1,314 s each on 16 vCPUs (AMD EPYC, Intel Xeon)."]}